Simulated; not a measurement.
{"formula": "Tl2PbHfSe4", "space_group": "C2/c", "property": "band gap under pressure", "method": {"name": "r²SCAN+rVV10, from cells of slightly less and more volume with the shape and atoms relaxed, at 0 K", "program": "dft", "known_error": "In our tests of r²SCAN on nine mostly stiff crystals without moments, the gap's dE/d ln V was on average 1.0 eV from the measured one and its dE/dP 7 meV per GPa, though a soft crystal's error per GPa can be many times that."}, "notes": ["The slopes leave out spin–orbit coupling, which can change them.", "The remaining notes are on the crystal's structure and ground state.", "Without spin–orbit coupling, the gap in r²SCAN+rVV10 of a compound of Pb, Bi or Po can be far wider than the real one, as it is in PbTe and Bi₂Te₃.", "With spin–orbit coupling a gap in r²SCAN+rVV10 is usually too narrow, so it needn't be nearer the real one than the gap without."], "values": {"gap_slope_with_pressure_meV_per_GPa": -63.0, "gap_slope_with_log_volume_eV": 2.76, "least_direct_gap_slope_with_log_volume_eV": 2.47, "hydrostatic_bulk_modulus_GPa": 43.8}, "structure": {"cell": {"a": 15.937, "b": 8.498, "c": 6.994, "beta": 109.15}, "sites": [["Tl", "8f", 0.248, 0.1261, 0.2282], ["Pb", "4e", 0, 0.8774, 0.25], ["Hf", "4e", 0, 0.3771, 0.25], ["Se", "8f", 0.0987, 0.3973, 0.0039], ["Se", "8f", 0.1088, 0.1582, 0.4667]], "relaxed_in": "r²SCAN+rVV10", "starting_structure": "a measured one from the Crystallography Open Database"}, "ground_state": {"method": "r²SCAN+rVV10", "program": "dft", "energy_above_hull_meV_per_atom": 0, "band_gap_eV": 0.8, "band_gap_with_spin_orbit_eV": 0.53, "magnetic_order": "none"}, "notes_on_the_results": {"notes": ["With 2% less and more volume (steps of 0.02 in ln V), and the shape and atoms relaxed, the pressure changes by +0.92 and −0.83 GPa, which is a bulk modulus of 43.8 GPa. Each 1% of volume changes a by 0.36%, b by 0.26% and c by 0.35%, and the angles too.", "The r²SCAN+rVV10 gap changes by −57 meV when squeezed and by +53 meV when stretched, so dE/d ln V is 2.76 eV and dE/dP is −63.0 meV per GPa.", "The least direct gap changes by −52 meV when squeezed and by +47 meV when stretched, so its dE/d ln V is 2.47 eV and its dE/dP is −56.3 meV per GPa."]}, "run_times": {"this_property": ["r²SCAN+rVV10 relaxation in a fixed cell, 9 runs (16 atoms, 100 k-points): from 21 s (2 steps) to 43 s (5 steps) on 16 vCPUs (AMD EPYC), summing to 4.9 min.", "r²SCAN+rVV10 single point with band energies, 3 runs (16 atoms, bands at 31 k-points): from 8 s (24 k-points) to 13 s (60 k-points) on 16 vCPUs (AMD EPYC), summing to 34 s.", "Together these used 88 vCPU-minutes."]}}